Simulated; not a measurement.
{"formula": "NdRuSi3", "space_group": "I4mm", "property": "optical response and colour of a metal", "method": {"name": "r²SCAN", "program": "our DFT code", "known_error": "In our tests on 21 metals, its reflectance near 633 nm missed the measured one by 4 percentage points in the median, but by 19 to 28 in copper, TiN and AuAl₂, and in an earlier test by 38 in VN."}, "notes": ["The spectrum is that of independent particles, without local fields or spin–orbit coupling. The free electrons' damping isn't calculated, but taken as 0.1 eV. The transitions between bands are smeared by 0.1 eV, and their lifetimes, which would smooth peaks and dips, are left out.", "A reflectance is a flat surface's at normal incidence, and the colour is that of its mirror reflection in daylight. They and ε are means over polarisations. The film is free-standing and has that mean ε, and the sunlight is AM1.5G. The sphere is far smaller than the wavelength, and a value for a range is a mean over photon energy.", "The 4f electrons of Nd are held in the core, so every transition from or to them is missing.", "The lowest plasmon is taken as the first energy at which ε₁ rises through zero with an ε₂ under 2, or under 5 if that zero is sharp. The strongest peak of energy loss can lie far higher. Over 8 eV ε₁ often grazes zero, so the plasmon can be many eV wide, and another zero could have counted. Its energy hasn't been tested against measurement.", "The remaining notes are on the crystal's structure and ground state.", "Nd is calculated as trivalent, with its 4f electrons held in the core, so their moment and levels are left out. Its PAW file is pslibrary's, regenerated with an added f projector that was set by agreement with VASP."], "values": {"unscreened_plasma_energy_of_free_electrons_eV": 4.39, "least_unscreened_plasma_energy_over_polarisations_eV": 4.0, "polarisation_of_plasmon_and_onset": "along c", "lowest_plasmon_eV": 17.02, "interband_onset_eV": null, "reflectance_percent": {"450 nm": 55, "550 nm": 54, "633 nm": 54, "650 nm": 55}, "permittivity_at_633_nm": {"ε1": 2.1, "ε2": 25}, "interband_ε2": {"0.5 eV": 12, "0.75 eV": 18, "1 eV": 38, "1.25 eV": 28, "1.5 eV": 33, "2 eV": 24, "3 eV": 14, "5 eV": 11}, "colour_CIELAB": {"L*": 79, "a*": 0, "b*": 0, "C*": 0}, "sunlight_absorbed_by_an_opaque_piece_percent": 43, "daylight_through_a_10_nm_film_percent": 19, "width_of_hyperbolic_range_eV": 0.0, "absorption_of_a_small_sphere_in_water_um2_per_um3": {"400 to 700 nm": 13, "700 to 1350 nm": 4.3}, "mean_interband_ε2_from_800_to_2500_nm": 27}, "structure": {"cell": {"a": 4.214, "c": 9.935}, "sites": [["Nd", "2a", 0, 0, 0], ["Ru", "2a", 0, 0, 0.3427], ["Si", "2a", 0, 0, 0.5784], ["Si", "4b", 0, 0.5, 0.2376]], "relaxed_in": "r²SCAN", "starting_structure": "a calculated one from the Materials Project"}, "ground_state": {"method": "r²SCAN", "program": "our DFT code", "energy_above_hull_meV_per_atom": 14, "magnetic_order_without_4f_moments": "none"}, "notes_on_the_results": {"notes": ["The free electrons' plasma energy is 4.39 eV (4.0 across c and 5.1 along c). The plasmon is given for light polarised along c, where the crystal conducts best. That polarisation's ε₁ first rises through zero at 0.81 eV, but with an ε₂ of 28 that is too damped to count as a plasmon. The lowest zero that is sharp, or has little loss, is the plasmon at 17.02 eV.", "Up to 8 eV, the mean ε₂ of the transitions between bands has a local peak of 38 at 1.0 eV. For light polarised along c, the ε₂ of the transitions between bands is already over 1 at 0.3 eV, the lowest energy that is looked at, so no onset is given. A clear window, in which it stays under 1 just above the plasmon, is looked for only where the plasmon lies under 5 eV.", "At 633 nm, by axis, ε is 1.3 + 30i across c and 3.9 + 14i along c. Depending on the polarisation, it reflects 59% across c and 44% along c, a contrast of 15 points.", "The absorption of a small sphere of it in water has no strong, clear peak between 0.5 and 5 eV, but rises to 43 μm² per μm³ by 5 eV. The sphere's plasmon needs ε₁ near −3.5 and a small ε₂.", "From 2.04 eV to 3.62 eV, ε₁ is negative for one polarisation and positive for another, and that is the widest of several such stretches. But to count as hyperbolic it has to be larger in size than ε₂ in both, and no such range is 0.05 eV wide. Within that stretch it comes nearest at 3.08 eV, where ε is −3.8 + 14i across c and 3.7 + 13i along c."]}, "run_times": {"this_property": ["Our DFT code, r²SCAN single point with independent-particle optics (5 atoms, 600 k-points, 37 empty bands): 2.5 min on 4 vCPUs (AMD EPYC)."]}}